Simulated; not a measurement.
{"formula": "Ga3AlP4", "space_group": "P-43m", "property": "surface energy and band edges", "of": {"face": "(2 1 0)", "termination": "half a plane of GaAl, with 2 P at 0.61 Å beneath it as cut"}, "method": {"name": "r²SCAN on a slab, with HSE06 for the band edges that are marked so", "program": "dft", "known_error": "In our tests on ten faces, ionisation energies were on average 0.4 eV off in HSE06 and 0.8 in r²SCAN, and up to 1.1 and 1.7 too low (MgO), and seven faces' affinities 0.3 and 0.4 eV off on average, and up to 0.9 and 1.2; the surface energy is untested."}, "notes": ["The band edges are the crystal's own, and leave out the face's states in the gap.", "The cut leaves half of one plane on each side, and a face that ends in a whole plane can have very different values.", "The cut breaks 9.0 Ga–P (2.36 Å) and 3.0 Al–P (2.36 Å) bonds per nm², for the two new faces together.", "The slab is bare and stoichiometric. A learned potential (PET-OMat) chose its cut and starting positions, from which r²SCAN relaxed it, with its middle held. A reconstruction may have been missed.", "The remaining notes are on the crystal's structure and ground state.", "The gap in r²SCAN is typically 20 to 30% too narrow, by our tests."], "caution": "Some of these results are doubtful; see the notes after them.", "structure": {"cell": {"a": 5.46}, "sites": [["Ga", "3c", 0, 0.5, 0.5], ["Al", "1a", 0, 0, 0], ["P", "4e", 0.25, 0.25, 0.25]], "relaxed_in": "r²SCAN", "starting_structure": "an ordered model of a disordered alloy, made by putting other elements into a structure from the Materials Project or the Crystallography Open Database and relaxing it with the learned potential PET-OMat", "slab": {"atoms": 128, "thickness_A": 19.5, "surface_cell": {"a": 10.92, "b": 12.21, "gamma": 90.0}}}, "values": {"surface_energy_J_per_m2": 1.27, "ionisation_energy_eV": 5.49, "electron_affinity_eV": 3.61, "ionisation_energy_hse06_eV": 5.72, "electron_affinity_hse06_eV": 3.43, "gap_at_face_eV": 1.35, "empty_surface_states_below_conduction_bottom_eV": 0.53, "tensile_surface_stress_averaged_over_directions_N_per_m": 1.4, "outer_atoms_move_out_from_slab_middle_A": {"Ga": -0.78, "Al": -1.0}}, "ground_state": {"method": "r²SCAN", "program": "dft", "energy_above_hull_meV_per_atom": 3, "magnetic_order": "none"}, "notes_on_the_results": {"notes": ["Relaxing forms new P–P bonds of 2.28 Å.", "It moves Al atoms by up to 2.3 Å, so the values are of a face that has rearranged, and may no longer end as it was cut."]}, "run_times": {"this_property": ["The learned potential PET-OMat, first guess at the structure, which DFT may not use (8 atoms): 8 s on 4 vCPUs (AMD EPYC).", "The learned potential PET-OMat, screening and relaxations of candidate slabs, 3 runs (at most 128 atoms): from 61 s (1 face) to 2.3 min (9 faces) on 16 vCPUs, summing to 4.5 min.", "r²SCAN single point, 5 runs (cell with vacuum): from 15 s (40 atoms, 12 k-points) to 60 s (128 atoms, 4 k-points) on 16 vCPUs (AMD EPYC), summing to 2.4 min.", "r²SCAN single point, 8 runs: from 6 s (8 atoms, 80 k-points) to 21 s (24 atoms, 12 k-points, cell with vacuum) on 4 vCPUs (AMD EPYC), summing to 1.8 min.", "r²SCAN relaxation in a fixed cell, 6 runs (cell with vacuum): from 8 s (24 atoms, 9 k-points, 4 steps) to 2.4 min (128 atoms, 4 k-points, 7 steps) on 16 vCPUs (AMD EPYC), summing to 4.3 min.", "r²SCAN single point with band energies, 3 runs (cell with vacuum): from 20 s (32 atoms, 16 k-points, bands at 20 k-points) to 3.2 min (128 atoms, 4 k-points, bands at 12 k-points) on 16 vCPUs (AMD EPYC), summing to 4.2 min.", "r²SCAN single point with band energies (8 atoms, 54 k-points, bands at 1 k-point): 5 s on 4 vCPUs (AMD EPYC).", "HSE06 single point with band energies (8 atoms, 54 k-points, bands at 2 k-points): 10 s on 16 vCPUs (AMD EPYC).", "HSE06 single point, 3 runs (cell with vacuum): from 1.7 min (24 atoms, 9 k-points) to 30 min (80 atoms, 2 k-points) on 16 vCPUs (AMD EPYC), summing to 34 min.", "Together these used 13 vCPU-hours.", "These runs were for 3 cuts of its faces together."]}}